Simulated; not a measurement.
{"formula": "K2MgSiSe4", "space_group": "I-42m", "property": "spin–orbit splittings at the band edges", "method": {"name": "r²SCAN with spin–orbit coupling", "program": "dft", "known_error": "In our tests on 11 semiconductors with no atom heavier than tellurium, r²SCAN's split-off energies were typically 5% under the measured ones (in Carrier and Wei, arXiv:cond-mat/0403409), while its gaps are usually too narrow, and its spin splittings have had only one test against measurement (Sakano et al., arXiv:1205.3005)."}, "notes": ["The bands, and so the gap, were made self-consistent with spin–orbit coupling, with no atom moved.", "Coordinates of k are in the reciprocal axes of the conventional cell.", "The remaining notes are on the crystal's structure and ground state.", "The gap in r²SCAN+rVV10 is typically 20 to 30% too narrow, by our tests."], "values": {"r²SCAN_gap_without_the_coupling_eV": 3.2, "r²SCAN_gap_with_the_coupling_eV": 3.18, "valence_top_at": "zone-boundary point k = (1, 0, 0)", "conduction_bottom_at": "zone-boundary point k = (1, 0, 0)", "valence_split_off_energy_eV": 0.2, "valence_spin_splitting_meV": 0, "valence_spin_splitting_coefficient_α_eV_Å": "under 0.05", "conduction_spin_splitting_meV": 0, "conduction_spin_splitting_coefficient_α_eV_Å": "under 0.05"}, "structure": {"cell": {"a": 7.957, "c": 6.565}, "sites": [["K", "4c", 0, 0.5, 0], ["Mg", "2a", 0, 0, 0], ["Si", "2b", 0, 0, 0.5], ["Se", "8i", 0.1607, 0.1607, 0.2836]], "relaxed_in": "r²SCAN+rVV10", "starting_structure": "a calculated one, made by putting other elements into a structure from the Materials Project or the Crystallography Open Database and relaxing it with the learned potential PET-OMat"}, "ground_state": {"method": "r²SCAN+rVV10", "program": "dft", "energy_above_hull_meV_per_atom": 0, "magnetic_order": "none"}, "notes_on_the_results": {"notes": ["Without the coupling, the valence edge at the zone-boundary point k = (1, 0, 0) has three levels within 274 meV. With it, the second pair of levels there lies 218 meV lower than the first, and the third 382 meV lower. That fits one threefold level which the crystal field has split, with a split-off energy of 202 meV, though the levels' orbitals weren't examined.", "Without the coupling, the conduction edge isn't a threefold level that lies clear of the other bands, so it gets no split-off energy.", "Spins at the valence edge: the band's two branches lie within 1 meV of each other. Near the zone-boundary point k = (1, 0, 0) they have no splitting that is linear in k, or one with a coefficient under 0.05 eV Å.", "Spins at the conduction edge: the band's two branches lie within 1 meV of each other. Near the zone-boundary point k = (1, 0, 0) they have no splitting that is linear in k, or one with a coefficient under 0.05 eV Å. The fit gives about 0.006, which is too small to be resolved here."]}, "run_times": {"this_property": ["r²SCAN single point, 2 runs (8 atoms): 6 s (45 k-points) and 11 s (192 k-points) on 4 vCPUs (AMD EPYC).", "r²SCAN single point with band energies, 2 runs (8 atoms, 45 k-points): 8 s (bands at 8 k-points) and 13 s (bands at 36 k-points) on 4 vCPUs (AMD EPYC).", "r²SCAN+SOC single point with band energies (8 atoms, 45 k-points, with a search for the band edges over many further k-points): 24 s on 16 vCPUs (AMD EPYC).", "Together these used 8.9 vCPU-minutes."]}}